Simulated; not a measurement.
{"formula": "ZnGa15", "space_group": "P-6m2", "property": "Bader charges", "method": {"name": "r²SCAN, with Bader's analysis of the density", "program": "our DFT code", "known_error": "In our tests on over 100 crystals, our DFT code's and VASP's mean charges of an element differed by 0.01 e in the median, and by about 0.3 e at most, in perchlorates, where our DFT code's match a calculation with all the electrons."}, "notes": ["Sites are numbered by element in the order of the structure's list, and are given only where an element's atoms differ by 0.05 e or more.", "A Bader charge is not an oxidation state: in a salt it's usually smaller, and in an alloy it also counts how the atoms share the space.", "Our own script averages the atoms' charges, and gives any maximum of the density on a bond between two like atoms of a non-metal or metalloid to those atoms.", "Electrons between the atoms, as in an electride, count as an atom's unless the density has a maximum there."], "values": {"mean_charges_e": {"Zn": 0.03, "Ga": 0.0}, "charges_of_unlike_sites_e": {"Ga1": 0.01, "Ga2": 0.06, "Ga3": -0.02, "Ga4": -0.03, "Ga5": 0.0}, "mean_basin_volumes_Å3": {"Zn": 15.8, "Ga": 18.7}}, "structure": {"cell": {"a": 6.504, "c": 8.077}, "sites": [["Zn", "1a", 0, 0, 0], ["Ga", "1b", 0, 0, 0.5], ["Ga", "2h", "1/3", "2/3", 0.2911], ["Ga", "3j", 0.4827, 0.5173, 0], ["Ga", "3k", 0.5234, 0.4766, 0.5], ["Ga", "6n", 0.8377, 0.1623, 0.2368]], "relaxed_in": "r²SCAN", "starting_structure": "a calculated one from the Alexandria database"}, "ground_state": {"method": "r²SCAN", "program": "our DFT code", "energy_above_hull_meV_per_atom": 164, "magnetic_order": "none"}, "run_times": {"this_property": ["Our DFT code, r²SCAN single point with Bader charges (16 atoms, 900 k-points): 28 s on 16 vCPUs (Intel Xeon)."]}}